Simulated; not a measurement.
{"formula": "Mn2O3F", "space_group": "Imma", "property": "refractive index and optical absorption", "method": {"name": "r²SCAN+U by independent particles, moved to HSE06's gap, without excitons, local fields, phonons or spin–orbit coupling", "program": "dft", "known_error": "We have no test on magnets, and in our tests on 54 other crystals with direct gaps over 1.2 eV, it missed the refractive index measured below the gap by 3% on average."}, "notes": ["HSE06 can hold up moments and open a false gap in a compound that is really a metal, as many with one d electron or a mixed valence are.", "The onsets share the error of HSE06's gap. In our tests on 44 magnetic insulators of 3d metals, HSE06 missed the measured gap, mostly an edge of absorption, by 0.7 eV on average, and was usually too wide.", "Coordinates of k are in the reciprocal axes of the conventional cell.", "The remaining notes are on the crystal's structure and ground state.", "In our tests on oxides, the gap in r²SCAN with a U missed measured ones by 0.5 eV on average, and was about as often too wide as too narrow.", "r²SCAN+U can choose the wrong magnetic order, or give one to a crystal that really has none."], "caution": "Some of these results are doubtful; see the notes after them.", "values": {"refractive_index_at_long_wavelengths": 2.62, "electronic_permittivity": 6.88, "refractive_index_at_589_nm": 3.37, "refractive_index_at_589_nm_by_polarisation": {"along a": 3.08, "along b": 3.66, "along c": 3.34}, "birefringence_at_long_wavelengths": 0.186, "birefringence_at_589_nm": 0.581, "abbe_number": null, "onset_of_direct_absorption_at_1_per_μm_eV": 1.99, "onset_above_band_gap_eV": 0.42, "onset_of_direct_absorption_at_10_per_μm_eV": 2.17, "direct_absorption_at_589_nm_per_μm": 2.9, "efficiency_of_an_ideal_solar_cell_0.5_μm_thick_by_direct_absorption_percent": 19.5}, "structure": {"cell": {"a": 5.922, "b": 6.241, "c": 6.485}, "sites": [["Mn", "4c", 0.25, 0.25, 0.25], ["Mn", "4e", 0, 0.25, 0.7243], ["O", "4e", 0, 0.25, 0.4367], ["O", "8g", 0.25, 0.558, 0.25], ["F", "4e", 0, 0.25, 0.0233]], "relaxed_in": "r²SCAN+U (U = 1.7 eV on Mn)", "starting_structure": "a calculated one from the Materials Project"}, "ground_state": {"method": "r²SCAN+U", "program": "dft", "energy_above_hull_meV_per_atom": 35, "magnetic_order": "ferromagnetic"}, "notes_on_the_results": {"notes": ["Every transition is moved up by 1.28 eV, which makes the least direct gap 1.62 eV, as in HSE06. The band gap in HSE06 is 1.57 eV, and without phonons nothing is absorbed between the two.", "The transition across r²SCAN+U's least direct gap, at a point near k = (0, 0, 0.15), is forbidden or nearly so: its Kane energy 2|p|²/m is under 0.01 eV. No transition at that point up to 3.0 eV higher has a mean Kane energy of 1 eV.", "Direct absorption that is under 1 per μm, but can still matter in a thick piece, begins at the least direct gap of 1.62 eV.", "Some polarisation reaches 1 per μm at 1.95 eV, and at 2.24 eV all of them do, a spread of 0.28 eV. By axis, it is first reached at 2.24 eV along a, 1.96 eV along b and 1.95 eV along c.", "Up to 9 eV, the mean ε₂, smoothed by 0.1 eV, has peaks of 8.0 at 2.8 eV and 7.8 at 4.9 eV.", "Light of 589 nm lies above the direct gap, so the index there is the real part of a complex one, which we haven't tested and which can change fast with the wavelength. The mean index rises by 0.4286 from 656 to 486 nm, for an Abbe number of 5.6, which doesn't count, since the crystal absorbs at or near those wavelengths.", "Sunlight (AM1.5G) offers 26.6 mA/cm² above the band gap of 1.57 eV, of which a film 500 nm thick on a mirror, with no reflection at its front, absorbs 16.9 by direct transitions. With only the radiative loss of a perfect absorber with that gap, a film's efficiency would be 19.5%. That is as uncertain as the absorption near the edge.", "The shift exceeds the gap that it corrects, so the strength of the absorption near the edge is uncertain. Where that absorption is strong, the index is uncertain too, even at long wavelengths. In a magnet one shift for all transitions is crude, and those within an ion's own shell, which colour many such crystals, are missing.", "The remaining notes are on the crystal's structure and ground state.", "The gap depends on the magnetic order: on the k-points of the final runs in r²SCAN+U, an order with opposed spins at +5.6 meV per Mn has a gap about 0.4 eV wider than the given order's."]}, "run_times": {"this_property": ["HSE06 single point with band energies (12 atoms, 4×4×4 k-mesh, bands at 2 k-points, spin-polarised): 24 s on 16 vCPUs (AMD EPYC).", "r²SCAN+U single point with independent-particle optics (12 atoms, 384 k-points, 112 bands, k·p interpolation between the k-points, spin-polarised): 65 s on 16 vCPUs (Intel Xeon).", "r²SCAN+U single point with independent-particle optics (12 atoms, 384 k-points, 1 k-point for the optics, 34 empty bands, spin-polarised): 31 s on 16 vCPUs (AMD EPYC).", "Together these used 32 vCPU-minutes."]}}